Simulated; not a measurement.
{"formula": "TiCuAuGa", "space_group": "F-43m", "property": "optical response and colour of a metal", "method": {"name": "r²SCAN", "program": "dft", "known_error": "In our tests on 21 metals, its reflectance near 633 nm missed the measured one by 4 percentage points in the median, but by 19 to 28 in copper, TiN and AuAl₂, and in an earlier test by 38 in VN."}, "notes": ["The spectrum is that of independent particles, without local fields or spin–orbit coupling. The free electrons' damping isn't calculated, but taken as 0.1 eV. The transitions between bands are smeared by 0.1 eV, and their lifetimes, which would smooth peaks and dips, are left out.", "A reflectance is a flat surface's at normal incidence, and the colour is that of its mirror reflection in daylight. They and ε are means over polarisations. The film is free-standing and has that mean ε, and the sunlight is AM1.5G. The sphere is far smaller than the wavelength, and a value for a range is a mean over photon energy. The dip is the lowest clear local minimum from 390 to 750 nm, and its place is only rough.", "r²SCAN puts the filled d bands of Cu and Au too high, so any transitions from them begin too low, in a true metal by some tenths of an eV.", "The lowest plasmon is taken as the first energy at which ε₁ rises through zero with an ε₂ under 2, or under 5 if that zero is sharp. The strongest peak of energy loss can lie far higher. Over 8 eV ε₁ often grazes zero, so the plasmon can be many eV wide, and another zero could have counted. Its energy hasn't been tested against measurement."], "structure": {"cell": {"a": 6.218}, "sites": [["Ti", "4a", 0, 0, 0], ["Cu", "4b", 0.5, 0.5, 0.5], ["Au", "4c", 0.25, 0.25, 0.25], ["Ga", "4d", 0.75, 0.75, 0.75]], "relaxed_in": "r²SCAN", "starting_structure": "a calculated one from the Open Quantum Materials Database"}, "values": {"unscreened_plasma_energy_of_free_electrons_eV": 4.26, "lowest_plasmon_eV": 13.73, "interband_onset_eV": null, "reflectance_percent": {"450 nm": 39, "550 nm": 43, "633 nm": 49, "650 nm": 50}, "permittivity_at_633_nm": {"ε1": 0.85, "ε2": 16}, "dip_in_reflectance": {"wavelength_nm": 430, "reflectance_percent": 38}, "interband_ε2": {"0.5 eV": 14, "0.75 eV": 34, "1 eV": 31, "1.25 eV": 30, "1.5 eV": 19, "2 eV": 15, "3 eV": 12, "5 eV": 11}, "colour_CIELAB": {"L*": 72, "a*": 4, "b*": 6, "C*": 7}, "sunlight_absorbed_by_an_opaque_piece_percent": 48, "daylight_through_a_10_nm_film_percent": 33, "absorption_of_a_small_sphere_in_water_um2_per_um3": {"400 to 700 nm": 14, "700 to 1350 nm": 5.8}, "mean_interband_ε2_from_800_to_2500_nm": 27}, "ground_state": {"method": "r²SCAN", "program": "dft", "energy_above_hull_meV_per_atom": 107, "magnetic_order": "none"}, "notes_on_the_results": {"notes": ["The mean ε₁ first rises through zero at 0.62 eV, but with an ε₂ of 27 that is too damped to count as a plasmon. The lowest zero that is sharp, or has little loss, is the plasmon at 13.73 eV.", "Up to 8 eV, the mean ε₂ of the transitions between bands has local peaks of 33 at 0.9 eV, 21 at 3.6 eV and 9.8 at 6.3 eV. It is already over 1 at 0.3 eV, the lowest energy that is looked at, so no onset is given. A clear window, in which it stays under 1 just above the plasmon, is looked for only where the plasmon lies under 5 eV.", "Between 0.5 and 5 eV, a small sphere of it in water absorbs with its most prominent peak at 2.36 eV, where its cross-section for each volume is 16 μm² per μm³ and ε is 3.3 + 12i. By 5 eV that cross-section has risen further, to 49. The sphere's plasmon needs ε₁ near −3.5 and a small ε₂."]}, "run_times": {"this_property": ["r²SCAN single point with independent-particle optics (4 atoms, 1,024 k-points, 57 bands, k·p interpolation between the k-points): 16 s on 4 vCPUs (AMD EPYC)."]}}